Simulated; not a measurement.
{"formula": "Ba2Fe3F10", "space_group": "P2_1/c", "property": "magnetic ground state among collinear orders", "method": {"name": "r²SCAN+U (U = 2.5 eV on Fe)", "program": "dft", "known_error": "On oxides and halides with a U in our tests, it told rightly whether a magnet has a net moment or is an antiferromagnet in 158 of 184, missed measured ordered moments by 0.3 μB on average, and gave an order to 10 of 11 that really have none. Its competing phases and elements may have used one too. Put on one zero, their energies agreed within 0.13 meV per atom in nine of ten, but about one magnetic run in fifty ended in another state."}, "notes": ["The moments are spins alone, and a site's is that within a sphere whose radius is about 0.4 of its atom's shortest bond.", "A label such as Fe1 counts that element's sites, in the structure's order.", "In our tests on five chlorides and bromides, the gap in r²SCAN with a U was up to 1.5 eV too narrow. We have tested no fluoride, whose gap may be several eV too narrow."], "caution": "Some of these results are doubtful; see the notes after them.", "structure": {"cell": {"a": 7.893, "b": 6.265, "c": 18.545, "beta": 111.46}, "sites": [["Ba", "4e", 0.188, 0.0022, 0.284], ["Ba", "4e", 0.2165, 0.0172, 0.613], ["Fe", "4e", 0.0413, 0.007, 0.9226], ["Fe", "4e", 0.482, 0.0074, 0.822], ["Fe", "4e", 0.4925, 0.7426, 0.9988], ["F", "4e", 0.0068, 0.752, 0.6587], ["F", "4e", 0.0159, 0.7212, 0.507], ["F", "4e", 0.0459, 0.7242, 0.3508], ["F", "4e", 0.2246, 0.072, 0.7629], ["F", "4e", 0.2498, 0.0502, 0.1389], ["F", "4e", 0.3058, 0.0078, 0.482], ["F", "4e", 0.318, 0.0079, 0.9779], ["F", "4e", 0.4456, 0.7439, 0.2405], ["F", "4e", 0.4665, 0.737, 0.8865], ["F", "4e", 0.4876, 0.2227, 0.3898]], "relaxed_in": "r²SCAN+U (U = 2.5 eV on Fe)", "starting_structure": "a calculated one from the Materials Project"}, "values": {"magnetic_order": "antiferromagnetic", "kind_of_order_is_decided_in_this_method": true, "net_moment_μB_per_formula_unit": 0.0, "site_moments_μB": {"Fe1": [3.42, -3.42], "Fe2": [3.41, -3.41], "Fe3": [3.45, -3.45], "F3": [0.04, -0.04], "F4": [0.05, -0.05], "F6": [0.05, -0.05]}, "list_of_orders": [{"order": "the ground state's order (spins opposed in none of the Fe3–Fe3 pairs at 3.04 Å, all of the Fe1–Fe1 pairs at 3.17 Å, all of the Fe2–Fe3 pairs at 3.61 Å, all of the Fe1–Fe3 pairs at 3.71 Å, all at 3.77 Å, all of the Fe1–Fe2 pairs at 4.12 Å and all of the Fe2–Fe2 pairs at 4.19 Å)", "energy_meV_per_magnetic_atom": -11.0}, {"order": "spins opposed in none of the Fe3–Fe3 pairs at 3.04 Å, none of the Fe1–Fe1 pairs at 3.17 Å, all of the Fe2–Fe3 pairs at 3.61 Å, none of the Fe1–Fe3 pairs at 3.71 Å, none at 3.77 Å, all of the Fe1–Fe2 pairs at 4.12 Å and all of the Fe2–Fe2 pairs at 4.19 Å", "energy_meV_per_magnetic_atom": -9.5}, {"order": "spins opposed in none of the Fe3–Fe3 pairs at 3.04 Å, none of the Fe1–Fe1 pairs at 3.17 Å, half of the Fe2–Fe3 pairs at 3.61 Å, half of the Fe1–Fe3 pairs at 3.71 Å, half at 3.77 Å, all of the Fe1–Fe2 pairs at 4.12 Å and all of the Fe2–Fe2 pairs at 4.19 Å", "energy_meV_per_magnetic_atom": -9.3}, {"order": "parallel spins", "energy_meV_per_magnetic_atom": 0}]}, "ground_state": {"method": "r²SCAN+U", "program": "dft", "energy_above_hull_meV_per_atom": 0}, "notes_on_the_results": {"notes": ["By their coarse meshes of k-points, the list's energies can be several meV off.", "Spins are parallel out to 3.04 Å, and opposed in all of the Fe1–Fe1 pairs at 3.17 Å and in none of the Fe3–Fe3 pairs at 3.23 Å. The spins form alternating (1 0 −2) layers, 2.2 to 2.5 Å apart. The pairs that F bridges at over 140° are Fe–F–Fe at 4.12 Å (158°) and 4.19 Å (158°), all opposed.", "This is the lowest state found from 72 collinear starts. The list's distances and energies, per Fe, are from rougher runs with fewer k-points, on the structure relaxed from parallel spins. With the full k-points, and relaxed only where that promised a gain, this state lies 11.0 meV per Fe below parallel spins. Relaxing this order promised next to no gain, so its structure is the one to which the parallel start relaxed. The list leaves out further states, from −9.1 up.", "The electrons with a U may settle in several states, and this is the lowest that a search found in this cell."]}}